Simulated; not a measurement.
{"formula": "Li3Mg2RuO6", "space_group": "C2/m", "property": "magnetocrystalline anisotropy and orbital moments", "method": {"name": "r²SCAN with spin–orbit coupling, in the projected form, by second variation", "program": "dft", "known_error": "On insulators with first-row d³ or high-spin d⁵ ions in our tests, it missed the measured anisotropy by up to 0.35 meV per magnetic atom. On eight of those in the DFT code, second variation missed by up to 0.13 meV, which was half of that crystal's measured value, and gave the wrong sign for one with a tiny anisotropy. r²SCAN has no unique form for spins that can tilt. On 60 random magnets with small cells, in the DFT code but with older PAW data and coarser k-meshes, the spin–orbit part in its multicollinear form, which we trust less, differed from the projected form's by a median of 21%, and had the other sign for 6. In the projected form, second variation came within 10% of self-consistent runs for 56 of the 58 of those that had both."}, "notes": ["These values belong to the calculated collinear order, which may well not be the real one, and another order would have others.", "With 4d and 5d ions we have set three insulators against measurements, whose sizes are uncertain by a factor of two or three. For SrRu₂O₆ and NaOsO₃ r²SCAN gave the measured easy axis, but a smaller size, by up to about five times, or fifteen with canting left out. For (NH₄)₂ReF₆, with rubidium standing in for its ammonium, it gave about twice the size that a powder's susceptibility suggests, and the other sign.", "The anisotropy is for 0 K, and includes the dipolar energy. We haven't tested the orbital moments against measurements.", "An element's sites are numbered as they come in the structure.", "The remaining notes are on the crystal's structure and ground state.", "A non-collinear magnetic order, of which none was calculated, may be lower.", "r²SCAN can choose the wrong magnetic order, or give one to a crystal that really has none."], "caution": "The crystal's structure or ground state is in some doubt; see the notes after the results.", "structure": {"cell": {"a": 5.128, "b": 8.882, "c": 5.101, "beta": 109.62}, "sites": [["Li", "2a", 0, 0, 0], ["Li", "4g", 0, 0.3383, 0], ["Mg", "4h", 0, 0.1669, 0.5], ["Ru", "2d", 0, 0.5, 0.5], ["O", "4i", 0.2585, 0, 0.7282], ["O", "8j", 0.2351, 0.3413, 0.7308]], "relaxed_in": "r²SCAN", "starting_structure": "a calculated one from the Alexandria database"}, "values": {"anisotropy_constant_MJ_per_m3": 0.65, "anisotropy_energy_meV_per_magnetic_atom": 0.45, "easy_axis": "[0.36 0 1]", "direction_is_clear_of_the_known_error": true, "orbital_moments_μB": {"spins along [0.36 0 1]": {"Ru": -0.013, "O1": 0.005, "O2": 0.004}, "spins along b": {"Ru": -0.01, "O1": 0.007, "O2": 0.002}}}, "ground_state": {"method": "r²SCAN", "program": "dft", "energy_above_hull_meV_per_atom": 0, "magnetic_order": "antiferromagnetic"}, "notes_on_the_results": {"notes": ["In the calculated order, spins are opposed in all of the Ru–Ru pairs at 5.10 Å and in 2/3 at 5.13 Å. The real crystal's pattern can be another.", "Spin–orbit coupling is added to the collinear state by second variation. In r²SCAN the spin moments within atomic spheres are Ru ±1.63, O1 ±0.12, O2 ±0.11 μB. Without spin–orbit coupling, and on a rough k-mesh, the gap is about 1.5 eV.", "The easiest direction is [0.36 0 1]. Spins along b cost 0.45 meV per magnetic atom more, and along [1 0 −0.03], the hardest, 0.46. The barrier between the first two is K = 0.65 MJ/m³.", "In meV per magnetic atom, the energy along b less that along [0.36 0 1] is made of +0.44 from spin–orbit coupling in second variation and +0.00 from the dipolar fields between the atoms (without a sample's shape). Half the change in each element's spin–orbit energy is Li +0.00, Mg +0.00, Ru +0.43, O +0.01. That splits what two elements cause together equally between them, and would add up to the first part if second order were exact.", "Orbital moments are means over a site's atoms, projected on orthogonalised (Löwdin) atomic orbitals, in second variation, and positive where parallel to the atom's spin.", "The dipolar part is summed over the spin density of the run without spin–orbit coupling. It leaves out each atom's field on itself, taking an atom to be all the points that lie nearest to it.", "In its projected form, r²SCAN sees the spin density only along the direction that is being tested, so a tilt of the spins away from that direction has no exchange field.", "The finest k-mesh has 432 points, with a smearing of 0.05 eV. The directions are compared by their free energies at that smearing. The PAW data and the cutoff, of 594 eV, are the defaults of the DFT code.", "The remaining notes are on the crystal's structure and ground state.", "Without a U, the gap in r²SCAN of a compound with moments on an open d shell can be several times too narrow.", "The ground state leaves out spin–orbit coupling, which is strong on Ru, and can change or remove the moments, and with them the order and any gap."]}, "run_times": {"this_property": ["r²SCAN single point (24 atoms, 54 k-points, spin-polarised): 33 s on 4 vCPUs (Intel Xeon).", "NumPy and SciPy, dipolar sum over the spin density: 19 s on 4 vCPUs (Intel Xeon).", "r²SCAN single point with force-theorem magnetic anisotropy, continued from the converged state (24 atoms, 54 k-points, 432-point k-mesh for the non-self-consistent bands, spin-polarised): 7.4 min on 4 vCPUs (Intel Xeon).", "Together these used 33 vCPU-minutes."]}}